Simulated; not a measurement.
{"formula": "BiGaS3", "space_group": "Ama2", "property": "band gap", "method": {"name": "HSE06, without phonons or spin–orbit coupling, but for the values that name the coupling", "program": "dft", "known_error": "In our tests on 56 compounds of Tl, Pb or Bi, HSE06 without spin–orbit coupling missed the measured gap by 0.5 eV on average, and was usually too wide."}, "notes": ["HSE06's band edges were sought on its k-mesh, at points where the ground state's bands lie at or near their edges, and where its own levels pointed to a narrower gap. So a place that symmetry doesn't fix is usually taken from those bands, and is only rough.", "The change that spin–orbit coupling makes to the gap is from HSE06 made self-consistent with it.", "In our tests on 16 gaps under 4 eV, HSE06 with the coupling was 0.2 eV narrower than measured on average, and it can be 1 eV narrower in an ionic crystal.", "Coordinates of k are in the reciprocal axes of the conventional cell."], "caution": "The crystal's structure or ground state is in some doubt; see the notes after the results.", "structure": {"cell": {"a": 3.872, "b": 21.377, "c": 6.173}, "sites": [["Bi", "4b", 0.25, 0.1625, 0], ["Ga", "4b", 0.25, 0.3874, 0.0495], ["S", "4b", 0.25, 0.0693, 0.7074], ["S", "4b", 0.25, 0.2904, 0.2044], ["S", "4b", 0.25, 0.4103, 0.6973]], "relaxed_in": "r²SCAN+rVV10", "starting_structure": "a calculated one from the Alexandria database"}, "values": {"band_gap_eV": 2.41, "gap_type": "indirect", "valence_top_at": "near k = (0.17, 0, 0)", "conduction_bottom_at": "zone-boundary point k = (0, 1, 0)", "least_direct_gap_eV": 2.51, "least_direct_gap_at": "zone-boundary point k = (0, 1, 0)", "band_gap_with_spin_orbit_eV": 1.95, "least_direct_gap_with_spin_orbit_eV": 2.08}, "ground_state": {"method": "r²SCAN+rVV10", "program": "dft", "energy_above_hull_meV_per_atom": 43, "band_gap_eV": 1.97, "band_gap_with_spin_orbit_eV": 1.56, "magnetic_order": "none"}, "notes_on_the_results": {"notes": ["The remaining notes are on the crystal's structure and ground state.", "Learned potentials relaxed some other structures of this formula and put them higher, and DFT didn't calculate them, so one may still be lower."]}, "run_times": {"this_property": ["HSE06 single point with band energies, 2 runs (10 atoms): 16 s (18 k-points, bands at 3 k-points) and 33 s (48 k-points, bands at 4 k-points) on 16 vCPUs (AMD EPYC).", "HSE06+SOC single point with band energies (10 atoms, 18 k-points, bands at 3 k-points): 83 s on 16 vCPUs (AMD EPYC).", "Together these used 35 vCPU-minutes."]}}